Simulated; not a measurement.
{"formula": "MnGeO", "space_group": "Cm", "property": "orbital make-up of the electronic states", "method": {"name": "r²SCAN, with Löwdin's projections of the states", "program": "our DFT code", "known_error": "In our tests on 61 crystals, our DFT code and VASP agreed within 0.05 eV on a centre and 1 point on a share nine times in ten, but another choice of orbitals often changes a share by 10 to 60% of itself, and typically moves a centre by 0.1 eV, or by 0.3 for an early metal's d and 0.7 for a metal's p."}, "notes": ["Our DFT code projects the states on free atoms' orbitals, made orthogonal by Löwdin's method, and our own script averages over energy, so counts and shares are approximate.", "A shell's centre is the mean energy of the middle 80% of its filled states, over all its element's atoms, and its marks are the means around their 10% and 90% points. Its count includes its share of the bonds, so a formally empty shell has one too.", "What a shell has below the lowest energy that is counted, as in the 2s bands of N, O and F, is left out, so its count can be short.", "Energies are from the Fermi level, and states are counted down to −12 eV, or −17 for Ge 4s. A shell may have gaps between its marks, so its centre is a mean and needn't be a level. Weight in a distant band can pull a mark far out, and the centre too.", "Densities of states are of both spins, and are converged to about 5%, except beside narrow peaks and in dips. Those at the Fermi level are averaged over about 0.1 eV, so beside a steep edge they take in its tail.", "The rest of the states lies in shells that aren't named, such as most elements' outer s, or in no orbital, as between the atoms. Most metals' empty p shells aren't projected on, so their neighbours' counts and shares take in part of that weight.", "The remaining notes are on the crystal's structure and ground state.", "Without a U, r²SCAN can turn an insulating oxide or halide with moments into a metal.", "r²SCAN can give a metal moments that are too large, or that the real one lacks, and can choose the wrong order.", "r²SCAN's large moments on Mn made several metals' volumes over 5% too large in our tests."], "caution": "The crystal's structure or ground state is in some doubt; see the notes after the results.", "values": {"filled_shells": {"Mn 3d": {"electrons_per_atom": 5.3, "centre_eV": -3.11, "lower_mark_eV": -6.0, "upper_mark_eV": -1.2}, "Ge 4s": {"electrons_per_atom": 1.5, "centre_eV": -8.14, "lower_mark_eV": -11.1, "upper_mark_eV": -2.7}, "Ge 4p": {"electrons_per_atom": 2.5, "centre_eV": -3.53, "lower_mark_eV": -8.4, "upper_mark_eV": -0.7}, "O 2p": {"electrons_per_atom": 5.1, "centre_eV": -5.15, "lower_mark_eV": -7.1, "upper_mark_eV": -1.9}}, "states_at_the_fermi_level_per_eV_per_atom": 0.25, "mean_states_per_eV_per_atom_in_ranges_from_the_fermi_level": {"−1.5 to 0 eV": 0.4, "−0.3 to 0 eV": 0.24, "0 to 0.3 eV": 0.22, "0 to 1.5 eV": 0.22}, "shares_at_the_fermi_level_percent": {"Ge 4p": 46, "Mn 3d": 29, "O 2p": 11, "Ge 4s": 8, "the rest": 5}, "states_at_the_fermi_level_per_eV_per_atom_of_its_element": {"Mn 3d": 0.22, "Ge 4s": 0.064, "Ge 4p": 0.35, "O 2p": 0.082}}, "structure": {"cell": {"a": 13.21, "b": 2.889, "c": 5.336, "beta": 114.36}, "sites": [["Mn", "2a", 0, 0, 0], ["Mn", "2a", 0.3542, 0, 0.3685], ["Ge", "2a", 0.6441, 0, 0.4902], ["Ge", "2a", 0.6831, 0, 0.0133], ["O", "2a", 0.4874, 0, 0.2545], ["O", "2a", 0.8968, 0, 0.6237]], "relaxed_in": "r²SCAN", "starting_structure": "a calculated one from the Alexandria database"}, "ground_state": {"method": "r²SCAN", "program": "our DFT code", "energy_above_hull_meV_per_atom": 292, "magnetic_order": "antiferromagnetic"}, "notes_on_the_results": {"notes": ["Within 1.5 eV of the Fermi level the density of states, per eV and atom and averaged over about 0.1 eV, is highest (0.63) at the lower end of that range. Within 1.5 eV of the Fermi level it is lowest (0.16) at +1.35 eV.", "The remaining notes are on the crystal's structure and ground state.", "Another structure of this formula, one from Alexandria in space group Imm2, lies 12 meV per atom below the crystal.", "In its magnetic order, a distortion strains the crystal by up to 0.3% and shifts atoms by up to 0.03 Å, which is averaged out in the structure that is given."]}, "run_times": {"this_property": ["Our DFT code, r²SCAN single point with density of states (12 atoms, 294 k-points, 1,848-point k-mesh for the density of states, spin-polarised): 6.6 min on 16 vCPUs (Intel Xeon)."]}}